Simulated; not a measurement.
{"formula": "RbNaTiO3", "space_group": "C2/c", "property": "quasiparticle band gap", "method": {"name": "G₀W₀ from r²SCAN with the DFT code's correction for the incomplete basis, without phonons or spin–orbit coupling, but for the values that name the coupling", "program": "The DFT code, with the basis correction from", "known_error": "In our tests on 28 compounds of Ti, V or Cr, G₀W₀ from r²SCAN with the basis correction and the self-energy's diagonal alone missed 9 measured band gaps by 0.3 eV on average (by 6% in the median) and by 0.9 at worst, and was too wide in 7 and too narrow in 2. It lay from 0.27 eV below to 2.61 eV above the 19 measured optical gaps, which excitons can lower, and differed from them by 32% in the median. Spin–orbit coupling was included in 24 of those tests."}, "notes": ["For the gap with spin–orbit coupling, each band edge is moved as the coupling moves it in r²SCAN.", "Excitons absorb light below this gap: by some tens of meV in a covalent semiconductor, by up to several tenths of an eV in an oxide, and by 1 to 4 eV where molecular ions or separate groups, such as NO₂⁻ or VO₄³⁻, hold them.", "Coordinates of k are in the reciprocal axes of the conventional cell."], "caution": "Some of these results are doubtful; see the notes after them.", "values": {"band_gap_eV": 6.13, "gap_type": "indirect, but nearly direct", "valence_top_at": "zone-boundary point k = (0, 1, 0)", "conduction_bottom_at": "Γ", "least_direct_gap_eV": 6.18, "least_direct_gap_at": "Γ", "numerical_error_eV": 0.25, "quasiparticle_weight_at_valence_top": 0.76, "quasiparticle_weight_at_conduction_bottom": 0.76, "gap_between_the_same_states_in_r²SCAN_eV": 4.07, "gap_between_the_same_states_with_bare_exchange_eV": null, "band_gap_with_spin_orbit_eV": 6.12, "least_direct_gap_with_spin_orbit_eV": 6.18}, "structure": {"cell": {"a": 5.879, "b": 10.965, "c": 5.54, "beta": 92.3}, "sites": [["Rb", "4e", 0, 0.2326, 0.25], ["Na", "4e", 0, 0.9244, 0.25], ["Ti", "4e", 0, 0.5517, 0.25], ["O", "4e", 0, 0.7118, 0.25], ["O", "8f", 0.2146, 0.4924, 0.4985]], "relaxed_in": "r²SCAN", "starting_structure": "a calculated one from the Materials Project"}, "ground_state": {"method": "r²SCAN", "program": "dft", "energy_above_hull_meV_per_atom": 0, "band_gap_eV": 4.07, "magnetic_order": "none"}, "notes_on_the_results": {"notes": ["Other k-points, in another valley or along a flat band, lie so near an edge in energy that whether the gap is direct is too close to tell. Taken at face value, the valence band is 0.02 eV lower at a point near k = (0, 0.5, 0) than at the zone-boundary point k = (0, 1, 0).", "On 36 k-points, with the screening and the empty bands cut off at 100 eV, G₀W₀'s gap is an unconverged 6.14 eV between the final edge states. Extrapolating the mesh, from 20 and 36 points, changes that by +0.01 eV. The DFT code's own correction for the incomplete basis, taken from two further runs on that finer mesh, one without it and one with it and with the program's own choice of bands and screening cutoff, changes it by −0.03 eV. An edge lies between the mesh's points, where the correction is interpolated. The numerical error is about ±0.25 eV, mostly from the basis. The basis's share of that error isn't measured for this crystal, but is taken as 40% of the correction, and at least 0.25 eV.", "An edge lies at a k-point that only the coarser mesh has, so the gap with bare exchange isn't given.", "The compact d levels of Ti converge very slowly with the basis in GW, so where they form a band edge, the gap rests on the DFT code's correction for that basis, and may be off by a few tenths of an eV. Its accuracy isn't established for Ti, where the error may be larger.", "Spin–orbit coupling changes r²SCAN's gap by under 0.02 eV.", "As is usual, this G₀W₀ takes only the self-energy's diagonal, and linearises the quasiparticle equation. The weights Z are from the runs without the basis correction.", "The DFT code gives the quasiparticle levels and their correction for the basis, and our own scripts extrapolate them in k-points and interpolate them onto a denser mesh of k-points."]}, "run_times": {"this_property": ["G₀W₀@r²SCAN quasiparticle energies with their ground state (12 atoms, 20 k-points, 453 bands, 100 eV screening cutoff): 43 s on 4 vCPUs (Intel Xeon).", "G₀W₀@r²SCAN quasiparticle energies with their ground state (12 atoms, 36 k-points, 453 bands, 100 eV screening cutoff): 11 s on 16 vCPUs (AMD EPYC).", "r²SCAN single point with band energies (12 atoms, 60 k-points, bands at 17 k-points): 12 s on 4 vCPUs (Intel Xeon).", "G₀W₀@r²SCAN quasiparticle energies without the basis correction, with their ground state (12 atoms, 36 k-points, 453 bands, 100 eV screening cutoff): 1.9 min on 4 vCPUs (Intel Xeon).", "G₀W₀@r²SCAN quasiparticle energies with the basis correction, with their ground state (12 atoms, 36 k-points, 304 bands, 101 eV screening cutoff): 2.5 min on 4 vCPUs (Intel Xeon).", "r²SCAN+SOC single point with band energies (12 atoms, 60 k-points, with a search for the band edges over many further k-points): 9 s on 16 vCPUs (AMD EPYC).", "Together these used 26 vCPU-minutes."]}}